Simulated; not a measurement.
{"formula": "UAmO4", "space_group": "R-3m", "property": "magnetic ground state among collinear orders", "method": {"name": "r²SCAN+U (U = 1 eV on uranium)", "program": "dft", "known_error": "On oxides and halides of Ce and uranium we have tested it on only two measured magnets, which are too few to give its error."}, "notes": ["The moments are spins alone, and a site's is that within a sphere whose radius is about 0.4 of its atom's shortest bond.", "A label such as O1 counts that element's sites, in the structure's order.", "The values with spin–orbit coupling rest on a further run, with no atom moved and the spins started along c. All the others leave it out. A small change in an actinide's spin doesn't show that the coupling matters little.", "Nearly all the compounds of Am from which the hull is built are copies of like elements' compounds, so a missing competing phase is likelier than usual.", "A partly filled 5f shell has several states in r²SCAN, and a calculation can end in one that is up to 0.1 eV per atom above the lowest, with another gap and another ranking of the magnetic orders. In our tests against measurement, r²SCAN bound trivalent americium too weakly, by about 0.8 eV for each Am atom, and tetravalent by 0.4. So it can make americium divalent where it really isn't.", "r²SCAN puts the filled 5f levels of americium too high and the empty ones too low, so the real gap may be much wider than r²SCAN's, as it was by 1.5 to 2 eV in our tests of three dioxides.", "The ground state's two gaps alone don't show whether spin–orbit coupling has inverted the bands.", "With spin–orbit coupling a gap in r²SCAN+U is usually too narrow, unless the bands are inverted, so it needn't be nearer the real one than the gap without."], "caution": "Some of these results are doubtful; see the notes after them.", "values": {"magnetic_order": "ferromagnetic", "kind_of_order_is_decided_in_this_method": true, "net_moment_μB_per_formula_unit": 7.0, "magnetisation_T": 1.02, "site_moments_μB": {"U": 0.99, "Am": 5.43, "O1": -0.07, "O2": -0.04}, "with_spin_orbit": {"sizes_of_spin_moments_μB": {"U": 0.92, "Am": 5.24}, "net_spin_moment_μB_per_formula_unit": 6.76}, "without_it_on_the_same_k_points": {"sizes_of_spin_moments_μB": {"U": 0.99, "Am": 5.43}, "net_spin_moment_μB_per_formula_unit": 7.0}, "list_of_orders": [{"order": "parallel spins", "energy_meV_per_magnetic_atom": 0}, {"order": "spins opposed in none of the Am–U pairs at 3.75 Å, half at 3.80 Å and all at 5.40 Å", "energy_meV_per_magnetic_atom": 2.1}, {"order": "spins opposed in none of the Am–U pairs at 3.75 Å, half at 3.80 Å and none at 5.40 Å", "energy_meV_per_magnetic_atom": 2.2}, {"order": "spins opposed in half of the Am–U pairs at 3.75 Å, half at 3.80 Å and half at 5.40 Å", "energy_meV_per_magnetic_atom": 7.4}, {"order": "spins opposed in all of the Am–U pairs at 3.75 Å, none at 3.80 Å and all at 5.40 Å", "energy_meV_per_magnetic_atom": 8.7}, {"order": "Am opposed to U (spins opposed in all of the Am–U pairs at 3.75 Å, all at 3.80 Å and all at 5.40 Å)", "energy_meV_per_magnetic_atom": 27}]}, "structure": {"cell": {"a": 3.911, "c": 18.217}, "sites": [["U", "3a", 0, 0, 0], ["Am", "3b", 0, 0, 0.5], ["O", "6c", 0, 0, 0.1174], ["O", "6c", 0, 0, 0.3674]], "relaxed_in": "r²SCAN+U (U = 1 eV on uranium)", "starting_structure": "a guess, made by putting other elements into another crystal's structure, with its cell estimated from like compounds, by learned potentials and a fit to DFT's volumes"}, "ground_state": {"method": "r²SCAN+U", "program": "dft", "energy_above_hull_meV_per_atom": 0}, "notes_on_the_results": {"notes": ["By their coarse meshes of k-points, the list's energies can be several meV off.", "One compound that might be among its lowest competing phases, U₉AmO₂₀ (structure by analogy, space group P-1, with 30 atoms in its primitive cell), went uncalculated, so the energy above the hull may be too low.", "The moments on uranium and americium are the spins alone, without the orbital moment, which opposes the spin and is usually as large or larger. The real moments on uranium and americium, and their order, may be quite different, or they may vanish.", "This is the lowest state found from 11 collinear starts. The list's distances and energies, per U or Am atom, are from rougher runs with fewer k-points, on the structure relaxed from parallel spins. With the two compared states relaxed and with the full k-points, the best other state lies 1.7 meV per U or Am atom higher. The list leaves out further states, from +12.1 up.", "An order of the f orbitals strains the crystal by up to 1.8% and shifts atoms by up to 0.02 Å, which is averaged out in the structure that is given. Before that averaging, U has 8 O (2 at 2.14, 2 at 2.29 and 4 at 2.37 Å); Am has 8 O (2 at 2.40, 2 at 2.41 and 4 at 2.44 Å).", "The electrons with a U may settle in several states, and this is the lowest that a search found in this cell. The orbitals with a U have less symmetry than the starting structure, and the atoms were free to follow. An order of f orbitals can distort a crystal far more here than it really does. A run that starts from free atoms' orbitals, with high parallel spins, ends instead in a metal. Before DFT's relaxation, which may have begun from a structure that a learned potential had relaxed, that lies 46 meV per atom above the lowest state that a search of the orbitals finds."]}}